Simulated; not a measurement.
{"formula": "Li4AlSbO6", "space_group": "C2", "property": "band gap", "method": {"name": "HSE06, without phonons or spin–orbit coupling, but for the values that name the coupling", "program": "dft", "known_error": "In our tests on 19 crystals other than halides to which it gave over 6 eV, HSE06 missed the measured gap, mostly an edge of absorption, by 0.65 eV on average, and was usually too narrow."}, "notes": ["The change that spin–orbit coupling makes to the gap is from HSE06 made self-consistent with it.", "Coordinates of k are in the reciprocal axes of the conventional cell."], "structure": {"cell": {"a": 5.055, "b": 8.755, "c": 5.095, "beta": 109.28}, "sites": [["Li", "2a", 0, 0, 0], ["Li", "2a", 0, 0.3186, 0], ["Li", "2a", 0, 0.6762, 0], ["Li", "2b", 0, 0.1615, 0.5], ["Al", "2b", 0, 0.8297, 0.5], ["Sb", "2b", 0, 0.4953, 0.5], ["O", "4c", 0.2173, 0.6664, 0.728], ["O", "4c", 0.2393, 0.8387, 0.2745], ["O", "4c", 0.2477, 0.9808, 0.7248]], "relaxed_in": "r²SCAN", "starting_structure": "a calculated one from the Open Quantum Materials Database"}, "values": {"band_gap_eV": 6.01, "gap_type": "indirect", "valence_top_at": "zone-boundary point k = (0, 1, 0)", "conduction_bottom_at": "Γ", "least_direct_gap_eV": 6.2, "least_direct_gap_at": "Γ", "band_gap_with_spin_orbit_eV": 6.01, "least_direct_gap_with_spin_orbit_eV": 6.2}, "ground_state": {"method": "r²SCAN", "program": "dft", "energy_above_hull_meV_per_atom": 0, "band_gap_eV": 4.93, "band_gap_with_spin_orbit_eV": 4.93, "magnetic_order": "none"}, "run_times": {"this_property": ["HSE06 single point with band energies (12 atoms, 60 k-points, bands at 5 k-points): 20 s on 16 vCPUs (Intel Xeon).", "HSE06 single point (12 atoms, 36 k-points): 23 s on 16 vCPUs (Intel Xeon).", "HSE06+SOC single point (12 atoms, 36 k-points): 72 s on 16 vCPUs (Intel Xeon).", "Together these used 31 vCPU-minutes."]}}